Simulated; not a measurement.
{"formula": "La5Au2Ga", "space_group": "I4/mcm", "property": "Mössbauer parameters", "of": {"nucleus": "197Au"}, "method": {"name": "r²SCAN", "program": "dft", "known_error": "Those of linear gold(I) were 11 to 38% too small, and those of square-planar gold(III) up to 1.9 mm/s off, most of all where the measured one is near zero. These runs use the DFT code's usual PAW data, as the ground state did."}, "notes": ["The hyperfine field rests on the calculated magnetic order, leaves out its orbital and dipolar parts, which can be as large, and isn't given as a value. It has hardly been tested at this nucleus, and may be several times off.", "Spin–orbit coupling is left out, which can move the gradients at and beside Au. In our tests it moved some heavy elements' by next to nothing, and Bi's in Bi₂Se₃ by over half.", "The gradients are those of the magnetic state, whose order, uneven filling of the orbitals or slight distortion can give a site a gradient or an asymmetry that the structure's symmetry forbids.", "Where the asymmetry is near 1, the signs and Vzz's axis say little.", "The line was fitted to shifts from −1.47 to +2.45 mm/s, so one outside that range may be further off."], "caution": "The crystal's structure or ground state is in some doubt; see the notes after the results.", "structure": {"cell": {"a": 8.398, "c": 13.462}, "sites": [["La", "4c", 0, 0, 0], ["La", "16l", 0.1612, 0.6612, 0.149], ["Au", "8h", 0.3682, 0.8682, 0], ["Ga", "4a", 0, 0, 0.25]], "relaxed_in": "r²SCAN", "starting_structure": "a calculated one from the Alexandria database"}, "values": {"sites": {"Au": {"isomer_shift_mm_per_s": null, "quadrupole_splitting_mm_per_s": -1.26, "Vzz_1e21_V_per_m2": -10.5, "asymmetry": 0.93, "Vzz_axis": "at right angles to c (towards a neighbouring Au)", "contact_hyperfine_field_T": null}}}, "ground_state": {"method": "r²SCAN", "program": "dft", "energy_above_hull_meV_per_atom": 35, "magnetic_order": "ferromagnetic", "kind_of_order_is_decided_in_this_method": false}, "notes_on_the_results": {"notes": ["The parameters are for atoms at rest. Velocities are for the γ ray of 77.3 keV. The splitting has the sign of eQVzz, for the ground level's tabulated quadrupole moment Q of +547 mb (Stone, IAEA, INDC(NDS)-0833, 2021).", "At Au the isomer shift comes out as +7.01 mm/s.", "At Au the calculation gives a contact hyperfine field of +14.1 T, counted as positive along the crystal's net spin moment.", "By Löwdin's projections in the DFT code, Au's d orbitals hold 9.53 electrons, and dxy + dx²−y² − (dxz + dyz)/2 − dz² is 0.00, with z along the axis of Vzz. These counts move charge from anions to cations, so they compare only between sites with like neighbours, and to about 0.03 electron. A positive imbalance makes Vzz more positive, but uneven p orbitals, which aren't counted, often outweigh it.", "The isomer shift is against a source in Pt, from the density at the nucleus by a straight line that is fitted to the measured shifts of 12 sites. It misses those by nearly a fifth of their range, so the shift isn't given as a value.", "The remaining notes are on the crystal's structure and ground state.", "DFT often gives a metal weak moments that the real one lacks, so this one's may not be real."]}, "run_times": {"this_property": ["r²SCAN single point with electric field gradients (16 atoms, 432 k-points, spin-polarised): 1.9 min on 16 vCPUs (Intel Xeon).", "r²SCAN single point with electric field gradients on a coarser k-mesh as a check (16 atoms, 200 k-points, spin-polarised): 6.8 min on 4 vCPUs (Intel Xeon).", "r²SCAN single point (16 atoms, 200 k-points, spin-polarised): 1.9 min on 16 vCPUs (Intel Xeon).", "Together these used 87 vCPU-minutes."]}}